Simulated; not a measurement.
{"formula": "La3Te4", "space_group": "I-43d", "property": "the elastic constants, and the bulk, shear and Young's moduli, in HSE06", "method": {"name": "small strains in HSE06, starting from the crystal as relaxed in HSE06", "program": "dft", "run_in": "HSE06", "as_run": ["The DFT code strained the relaxed crystal in HSE06. Its stresses are corrected for a coarse k-mesh by runs of r²SCAN. r²SCAN has next to no gap there, so that correction is rough."], "in_general": "The crystal is relaxed in HSE06, with D3 dispersion if its ground state is in HSE06+D3 or has layers, chains or molecules, and strained slightly along each independent direction, in its magnetic order. Each cell's atoms are relaxed on a coarse k-mesh, and r²SCAN's change of stress on a fine one corrects for that, except in magnetic, correlated or nearly gapless insulators. The moduli are Hill's means at 0 K. The DFT code relaxes the crystal and each strained cell's atoms, and gives the stresses. Our own scripts combine them and fit the constants."}, "caution": "Some of these results are doubtful; see the notes after them.", "values": {"bulk_modulus_in_HSE06_in_GPa": 57, "shear_modulus_in_HSE06_in_GPa": 22, "Young's_modulus_in_HSE06_in_GPa": 59}, "structure": {"cell": {"a": 9.652}, "sites": [["La", "12a", 0.375, 0, 0.25], ["Te", "16c", 0.0757, 0.0757, 0.0757]], "relaxed_in": "HSE06", "starting_structure": "a measured one from the Crystallography Open Database"}, "notes_on_the_results": {"notes": ["The DFT code strained the relaxed crystal in HSE06. Its stresses are corrected for a coarse k-mesh by runs of r²SCAN. r²SCAN has next to no gap there, so that correction is rough.", "Elastic constants in GPa (atoms relaxed under strains of about 2%): C₁₁ = 88.0, C₁₂ = 41.7, C₄₄ = 21.6.", "A polycrystal, by Hill's mean: bulk modulus 57.1 GPa, shear modulus 22.2 GPa, Young's modulus 59.0 GPa, Poisson's ratio 0.33.", "A strain moves atoms by up to 0.09 Å, so a constant may depend on the strain's size.", "With 27 k-points on the coarse mesh in place of 8, the bulk and shear moduli are 57.3 and 21.7 GPa, and single strains' stiffnesses move by up to 5%.", "Held at the hybrid's lattice and not its own, and with its atoms relaxed, r²SCAN gives a bulk modulus of 58.9 GPa and a shear modulus of 25.1 GPa."], "on_the_method": {"caveats": ["With 27 k-points on the coarse mesh in place of 8, the bulk and shear moduli are 57.3 and 21.7 GPa, and single strains' stiffnesses move by up to 5%."]}}, "run_times": {"this_calculation": ["r²SCAN relaxation in a fixed cell for the elastic constants, 3 runs (14 atoms, 7×7×7 k-mesh): from 24 s (3 steps) to 3.1 min (6 steps) on 16 vCPUs (AMD EPYC), summing to 5.8 min.", "HSE06 relaxation in a fixed cell for the elastic constants, 2 runs (14 atoms, 2×2×2 k-mesh): 2.2 min (4 steps) and 3.1 min (5 steps) on 16 vCPUs (AMD EPYC).", "r²SCAN single point for the elastic constants, 4 runs (14 atoms): from 6 s (2×2×2 k-mesh) to 29 s (3×3×3 k-mesh) on 4 vCPUs, summing to 68 s.", "r²SCAN single point for the elastic constants, 2 runs (14 atoms, 7×7×7 k-mesh): 24 to 26 s each on 16 vCPUs (AMD EPYC).", "HSE06 single point for the elastic constants, 2 runs (14 atoms, 3×3×3 k-mesh): 2.2 to 2.4 min each on 16 vCPUs (AMD EPYC).", "Together these used 4.5 vCPU-hours."]}}